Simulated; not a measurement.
{"formula": "Cs4AuH2Cl", "space_group": "P2/m", "property": "Bader charges", "method": {"name": "r²SCAN+rVV10, with Bader's analysis of the density", "program": "our DFT code", "known_error": "In our tests on over 100 crystals, our DFT code's and VASP's mean charges of an element differed by 0.01 e in the median, and by about 0.3 e at most, in perchlorates, where our DFT code's match a calculation with all the electrons."}, "notes": ["A Bader charge is not an oxidation state: in a salt it's usually smaller, and in an alloy it also counts how the atoms share the space.", "Our own script averages the atoms' charges, and gives any maximum of the density on a bond between two like atoms of a non-metal or metalloid to those atoms.", "The values leave out spin–orbit coupling.", "The remaining notes are on the crystal's structure and ground state.", "In our tests on compounds of Rh, Ir, Pd, Pt or Au with oxygen or a halogen, the gap in r²SCAN+rVV10 was typically 30 to 50% narrower than HSE06's, which may itself be too wide."], "structure": {"cell": {"a": 8.166, "b": 4.672, "c": 8.219, "beta": 109.06}, "sites": [["Cs", "2m", 0.2459, 0, 0.722], ["Cs", "2n", 0.2679, 0.5, 0.283], ["Au", "1a", 0, 0, 0], ["H", "1f", 0, 0.5, 0.5], ["H", "1g", 0.5, 0, 0.5], ["Cl", "1e", 0.5, 0.5, 0]], "relaxed_in": "r²SCAN+rVV10", "starting_structure": "a calculated one from the Alexandria database"}, "values": {"mean_charges_e": {"Cs": 0.79, "Au": -0.78, "H": -0.76, "Cl": -0.85}, "mean_basin_volumes_Å3": {"Cs": 41.1, "Au": 47.9, "H": 21.3, "Cl": 39.1}}, "ground_state": {"method": "r²SCAN+rVV10", "program": "our DFT code", "energy_above_hull_meV_per_atom": 51, "magnetic_order": "none"}, "run_times": {"this_property": ["Our DFT code, r²SCAN+rVV10 single point with Bader charges (8 atoms, 120 k-points): 26 s on 4 vCPUs (Intel Xeon)."]}}